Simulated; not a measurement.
{"formula": "CaV4O9", "space_group": "P4/n", "property": "surface energy and band edges", "of": {"face": "(0 0 1)", "termination": "Ca, with 4 O at 1.10 Å and 4 V at 2.67 Å beneath it as cut"}, "method": {"name": "r²SCAN+U (U = 1 eV on V) on a slab, with HSE06 for the band edges that are marked so", "program": "dft", "known_error": "Magnets with a gap are untested, and on ten faces of other crystals ionisation energies were on average 0.8 eV too low in r²SCAN and 0.4 eV off in HSE06, and up to 1.7 and 1.1 too low. No slab in those tests had a U."}, "notes": ["The slab was started in the crystal's magnetic order, and no other was tried at the face.", "The band edges are the crystal's own, and leave out the face's states in the gap.", "The moments are sizes, for each element's outermost atoms, however deep those lie. Each is within a sphere whose radius is about 0.4 of its atom's shortest bond, so a change in that bond at the face changes the value by that alone.", "The cut isn't flat, but goes round some atoms.", "The cut breaks 11.6 Ca–O (2.45 Å) bonds per nm², for the two new faces together.", "In the slab's middle, the orbitals that have a U started from the crystal's own filling. Near its faces they went on from a thinner slab's, which had started from that too. The free atoms were slightly shaken. The outer ions' other fillings weren't searched, and one may lie lower.", "The slab is bare and stoichiometric. A learned potential (PET-OMat) chose its cut and starting positions, from which r²SCAN+U relaxed it, with its middle held. A reconstruction may have been missed.", "The remaining notes are on the crystal's structure and ground state.", "r²SCAN+U can choose the wrong magnetic order, or give one to a crystal that really has none.", "A U can give moments to a compound with one d electron that really has none, as it does the metal SrVO₃, and VO₂, whose ions really pair."], "caution": "Some of these results are doubtful; see the notes after them.", "structure": {"origin_choice": 2, "cell": {"a": 8.303, "c": 5.007}, "sites": [["Ca", "2c", 0.25, 0.25, 0.3361], ["V", "8g", 0.0367, 0.6589, 0.1306], ["O", "2a", 0.25, 0.75, 0], ["O", "8g", 0.0002, 0.3227, 0.5552], ["O", "8g", 0.0434, 0.1431, 0.0334]], "relaxed_in": "r²SCAN+U (U = 1 eV on V)", "starting_structure": "a measured one from the Crystallography Open Database", "slab": {"atoms": 168, "thickness_A": 30.0, "surface_cell": {"a": 8.3, "b": 8.3, "gamma": 90.0}}}, "values": {"surface_energy_J_per_m2": 0.52, "ionisation_energy_eV": 4.31, "electron_affinity_eV": 1.98, "ionisation_energy_hse06_eV": 5.37, "electron_affinity_hse06_eV": 1.39, "gap_at_face_eV": 1.92, "filled_surface_states_above_valence_top_eV": 0.1, "empty_surface_states_below_conduction_bottom_eV": 0.31, "tensile_surface_stress_averaged_over_directions_N_per_m": -0.1, "outer_atoms_move_out_from_slab_middle_A": {"Ca": -0.45}, "moment_within_spheres_of_topmost_atoms_μB": {"V": 0.7}, "their_moment_within_spheres_in_the_crystal_μB": {"V": 0.7}}, "ground_state": {"method": "r²SCAN+U", "program": "dft", "energy_above_hull_meV_per_atom": 6, "magnetic_order": "antiferromagnetic", "kind_of_order_is_decided_in_this_method": false}, "notes_on_the_results": {"notes": ["In HSE06 the crystal and the slab may have their open shells in different states, so its band edges are less sure.", "The remaining notes are on the crystal's structure and ground state.", "Learned potentials relaxed some other structures of this formula and put them higher, and DFT didn't calculate them, so one may still be lower.", "The magnetic order is undecided, since the lowest states are too close to rank with confidence."]}, "run_times": {"this_property": ["The learned potential PET-OMat, first guess at the structure, which DFT may not use (56 atoms): 10 s on 4 vCPUs (Intel Xeon).", "The learned potential PET-OMat, screening and relaxations of candidate slabs, 6 runs: from 7 s (at most 96 atoms) to 16 min (at most 200 atoms, 8 faces) on 16 vCPUs, summing to 28 min.", "r²SCAN+U relaxation in a fixed cell, 4 runs (spin-polarised, 5 steps): from 6.8 min (56 atoms, 28 k-points) to 24 min (112 atoms, 4 k-points, cell with vacuum) on 16 vCPUs (AMD EPYC), summing to 55 min.", "r²SCAN+U relaxation in a fixed cell, 3 runs (168 atoms, spin-polarised, cell with vacuum): from 23 min (4 k-points, 4 steps) to 12 h (2 k-points, 13 steps) on 32 vCPUs, summing to 14 h.", "r²SCAN+U single point, 6 runs (spin-polarised): from 37 s (56 atoms, 3×3×3 k-mesh) to 15 min (112 atoms, 9 k-points, cell with vacuum) on 16 vCPUs (AMD EPYC), summing to 26 min.", "r²SCAN+U single point, 3 runs (168 atoms, spin-polarised, cell with vacuum): from 17 min (9 k-points) to 59 min (8 k-points) on 32 vCPUs, summing to 1.8 h.", "r²SCAN+U single point with band energies (168 atoms, 9 k-points, bands at 20 k-points, spin-polarised, cell with vacuum): 44 min on 32 vCPUs (AMD EPYC).", "r²SCAN+U single point with band energies (56 atoms, 18 k-points, bands at 1 k-point, spin-polarised): 36 s on 16 vCPUs (AMD EPYC).", "HSE06 single point with band energies (56 atoms, 8 k-points, bands at 2 k-points, spin-polarised): 8.1 min on 32 vCPUs (Intel Xeon).", "HSE06 single point (112 atoms, 4 k-points, spin-polarised, cell with vacuum): 4.8 h on 32 vCPUs (Intel Xeon).", "r²SCAN+U relaxation in a fixed cell, with its SCF unconverged (168 atoms, 2 k-points, spin-polarised, cell with vacuum): 21 min on 32 vCPUs (AMD EPYC).", "Together these used 724 vCPU-hours.", "These runs were for 3 cuts of its faces together."]}}